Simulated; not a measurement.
{"formula": "Zr2PtIn", "space_group": "P4/mmm", "property": "orbital make-up of the electronic states", "method": {"name": "r²SCAN, with Löwdin's projections of the states", "program": "our DFT code", "known_error": "In our tests on 61 crystals, our DFT code and VASP agreed within 0.05 eV on a centre and 1 point on a share nine times in ten, but another choice of orbitals often changes a share by 10 to 60% of itself, and typically moves a centre by 0.1 eV, or by 0.3 for an early metal's d and 0.7 for a metal's p."}, "notes": ["Our DFT code projects the states on free atoms' orbitals, made orthogonal by Löwdin's method, and our own script averages over energy, so counts and shares are approximate.", "A shell's centre is the mean energy of the middle 80% of its filled states, over all its element's atoms, and its marks are the means around their 10% and 90% points. Its count includes its share of the bonds, so a formally empty shell has one too.", "Energies are from the Fermi level, and states are counted down to −12 eV, or −17 for Zr 4d, In 5s and In 5p. A shell may have gaps between its marks, so its centre is a mean and needn't be a level. Weight in a distant band can pull a mark far out, and the centre too.", "Densities of states are of both spins, and are converged to about 5%, except beside narrow peaks and in dips. Those at the Fermi level are averaged over about 0.1 eV, so beside a steep edge they take in its tail.", "The rest of the states lies in shells that aren't named, such as most elements' outer s, or in no orbital, as between the atoms. Most metals' empty p shells aren't projected on, so their neighbours' counts and shares take in part of that weight.", "These states are calculated without spin–orbit coupling, which would split In 5p and Pt 5d."], "values": {"filled_shells": {"Zr 4d": {"electrons_per_atom": 3.1, "centre_eV": -2.0, "lower_mark_eV": -5.1, "upper_mark_eV": -0.2}, "Pt 5d": {"electrons_per_atom": 8.9, "centre_eV": -3.84, "lower_mark_eV": -4.9, "upper_mark_eV": -1.9}, "In 5s": {"electrons_per_atom": 1.1, "centre_eV": -5.99, "lower_mark_eV": -8.3, "upper_mark_eV": -2.7}, "In 5p": {"electrons_per_atom": 2.3, "centre_eV": -2.65, "lower_mark_eV": -6.5, "upper_mark_eV": -0.7}}, "states_at_the_fermi_level_per_eV_per_atom": 0.69, "mean_states_per_eV_per_atom_in_ranges_from_the_fermi_level": {"−1.5 to 0 eV": 0.77, "−0.3 to 0 eV": 1.08, "0 to 0.3 eV": 0.49, "0 to 1.5 eV": 0.65}, "shares_at_the_fermi_level_percent": {"Zr 4d": 69, "Pt 5d": 14, "In 5p": 7, "In 5s": 1, "the rest": 9}, "states_at_the_fermi_level_per_eV_per_atom_of_its_element": {"Zr 4d": 0.96, "Pt 5d": 0.38, "In 5s": 0.016, "In 5p": 0.2}}, "structure": {"cell": {"a": 3.105, "c": 8.339}, "sites": [["Zr", "2g", 0, 0, 0.2253], ["Pt", "1c", 0.5, 0.5, 0], ["In", "1d", 0.5, 0.5, 0.5]], "relaxed_in": "r²SCAN", "starting_structure": "a calculated one from the Alexandria database"}, "ground_state": {"method": "r²SCAN", "program": "our DFT code", "energy_above_hull_meV_per_atom": 116, "magnetic_order": "none"}, "notes_on_the_results": {"notes": ["Within 1.5 eV of the Fermi level the density of states, per eV and atom and averaged over about 0.1 eV, is highest (1.36) at −0.35 eV. It stays above half of that from −0.68 to +0.03 eV. Within 1.5 eV of the Fermi level it is lowest (0.41) at −1.00 eV."]}, "run_times": {"this_property": ["Our DFT code, r²SCAN single point with density of states (4 atoms, 605 k-points, 3,528-point k-mesh for the density of states): 13 s on 4 vCPUs (AMD EPYC)."]}}